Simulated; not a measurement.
{"formula": "LiNbO2", "space_group": "R3m", "property": "point defect", "of": {"defect": "C on O's site", "site": ["O", "3a", 0, 0, 0.5889]}, "method": {"name": "r²SCAN supercell at one k-point, searched from several starting structures in PBEsol, relaxed in VASP, given its energies by single points in our DFT code, corrected for its size, and set against HSE06's band edges", "program": "VASP 6.6.1 for the supercells' structures, with our DFT code for their energies, our DFT code for the band edges and the permittivity, and pydefect 0.10.1 for the correction", "known_error": "Twenty-four acceptors' levels were 0.26 eV from measured ones on average, and mostly too deep; formation energies were 0.5 eV off for Schottky and Frenkel pairs, nearly all in halides, and a like calculation of neutral oxygen vacancies was 0.8 eV off. All those tests but the oxygen vacancies' had VASP's energies for the supercells, and not our DFT code's. The cells weren't relaxed again in our DFT code, which would usually change the energies only slightly."}, "notes": ["Charges from 0 to −2 were calculated, in a supercell of 80 atoms whose images lie 9.9 Å apart. There, at one mean-value k-point, away from Γ, VASP relaxed nine defect structures with PBEsol, and then, with r²SCAN, the best at each charge that the defect held. A relaxation stops, often at its first step in the second functional, once it is predicted to gain under 4 meV more in the first or 8 meV in the second, and that gain is counted. One that runs out of steps may have up to 50 meV left. The size correction (after Kumagai and Oba) uses a static permittivity of 8.3 to 18.1 by axis. Of two sites it is on the one that is lowest at a charge of −2, by 0.06 eV in PBEsol. Its other charges were started only there, and on another site its levels may differ.", "Only the nearest neighbours are listed, so longer bonds may be left out. In such a compound of Nb, HSE06's gap may be too wide as well as too narrow, and the levels' depths err with it. The edges' error also passes into the formation energies of charged states, and of those with a shallow or localised carrier.", "The remaining notes are on the crystal's structure and ground state.", "The gap in r²SCAN is typically 20 to 30% too narrow, by our tests."], "caution": "Some of these results are doubtful; see the notes after them.", "structure": {"cell": {"a": 2.896, "c": 15.904}, "sites": [["Li", "3a", 0, 0, 0], ["Nb", "3a", 0, 0, 0.1717], ["O", "3a", 0, 0, 0.4216], ["O", "3a", 0, 0, 0.5889]], "relaxed_in": "r²SCAN", "starting_structure": "a calculated one from the Alexandria database"}, "values": {"host_band_gap_eV": 2.45, "stable_charges": null, "transition_levels": [{"charges": "-1/-2", "above_valence_band_eV": null, "below_conduction_band_eV": null}], "formation_energy_with_fermi_level_at_valence_band_top_eV": {"-1": null, "-2": 4.31}, "formation_energy_with_fermi_level_in_mid_gap_eV": 1.86, "growth_for_these_energies": {"favours_the_defect": "most", "chemical_potentials_from_elements_at_0_K_eV": {"C": 0.0, "O": -3.69}, "in_equilibrium_with": ["elemental C", "solid Li₃NbO₄ from the Materials Project", "solid Nb₆C₅ from the Materials Project"]}}, "ground_state": {"method": "r²SCAN", "program": "our DFT code", "energy_above_hull_meV_per_atom": 26, "magnetic_order": "none"}, "notes_on_the_results": {"notes": ["Aligned by the mean electrostatic potential, HSE06's valence-band top lies 0.32 eV below r²SCAN's, and its conduction-band bottom 0.29 eV above r²SCAN's, whose gap is 1.83 eV with the supercell's settings. Unless it is said below, a deep level stays put while those edges move, so its depth changes by that edge's shift.", "The formation energies and levels are from single points in our DFT code with r²SCAN, at the same k-point, on the structures that VASP relaxed: the perfect cell's and the defect's at charges of 0, −1 and −2. The elements' energies are our DFT code's too, as the chemical potentials are. The structures, the spins and the orbitals that decide which states count are VASP's. So are r²SCAN's own gap and band edges above.", "The level (−1/−2) isn't settled: at a charge of −1, the search for a trapped hole found only one that is spread over many atoms, whose depth this method can't give. At a charge of 0 the hole has a wide orbital made of the band's own states, so that hole's energy is counted from the valence-band top, and moves with it from r²SCAN to HSE06.", "At a charge of −2, it has 3 Li at 2.07 Å and 3 Nb at 2.09 Å, where O had 3 Li at 2.08 Å and 3 Nb at 2.14 Å. At a charge of 0, it has 3 Nb at 2.06 Å and 3 Li at 2.14 Å, where O had 3 Li at 2.08 Å and 3 Nb at 2.14 Å.", "No run was made at a positive charge, since the search stops where PBEsol shows no level of the defect's own for more holes, so such a state isn't ruled out.", "These further numbers aren't settled. A state at a charge of −1 isn't counted, since a carrier might trap itself more deeply. If it is counted, then by r²SCAN's own states, at 0, −1 and −2, (−1/−2) lies 0.87 eV above the valence-band top.", "Whether a charge more positive than −1 is stable isn't known, since that turns on an energy that this method can't give.", "These numbers aren't settled, and are only for information. The charges that came out stable are 0 and −2. With the Fermi level at the valence-band top, the formation energy came out at 3.71 eV at a charge of 0 and 4.12 eV or less at −1. A bound isn't a run's energy, but that of the next charge with a weakly bound carrier added. Counted from the valence-band top, the runs put the level (0/−2) at 0.30 eV.", "O₂ is taken as no richer than at 1000 K and 1 bar, and all else is at 0 K. With the Fermi level less than 0.30 eV below the conduction-band bottom its energy is below zero, so it would form until it had pushed the Fermi level back.", "The remaining notes are on the crystal's structure and ground state.", "The crystal lies 26 meV per atom above another structure of this formula, a measured one (COD 1008671) in space group P6_3/mmc."]}, "run_times": {"this_property": ["Our DFT code, r²SCAN single point (4 atoms, 256 k-points): 6 s on 4 vCPUs (AMD EPYC).", "Our DFT code, HSE06 single point with band energies (4 atoms, 256 k-points, bands at 2 k-points): 16 s on 16 vCPUs (AMD EPYC).", "Our DFT code, r²SCAN single point with band energies (4 atoms, 500 k-points, bands at 4 k-points): 5 s on 4 vCPUs (AMD EPYC).", "Our DFT code, r²SCAN DFPT Γ-point phonons, permittivity and Born charges with their ground state (4 atoms, 400 k-points, further k-points of its own for the field's response): 21 s on 4 vCPUs (AMD EPYC).", "pydefect, finite-size charge corrections, 8 runs: 2 s each on 4 vCPUs (AMD EPYC), summing to 16 s.", "Our DFT code, r²SCAN single point, 4 runs (80 atoms, 1 k-point): from 26 s to 57 s (spin-polarised, charged cell) on 4 vCPUs (Intel Xeon), summing to 2.3 min.", "Its runs, timed or not, include those on the perfect crystal, and any on an element, but not those behind its hull of competing phases."]}}